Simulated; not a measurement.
{"series": "Loss of EtCp from M(EtCp)2 as a radical, in the gas", "what_changes": "the central atom, M", "about": "These values are gathered from the members' own records, and the series may have further members that aren't given here. A pair of members is compared in the methods that have both. The methods disagree on it if two put it in opposite orders, each by more than any stated margin, and it's otherwise too close to tell if one is within that margin. Signs are counted likewise. A percentage is null where the mean size is within the margin. Agreement between methods doesn't show that they're right.", "quantities": [{"quantity": "the reaction's enthalpy at 298 K, in kJ/mol", "methods_and_checks": [{"for": ["Mg(EtCp)2", "Ca(EtCp)2", "Sr(EtCp)2", "Ba(EtCp)2", "Zn(EtCp)2", "Ge(EtCp)2", "Sn(EtCp)2"], "about": "Single points, in Gaussian bases, on PBE0-D3(BJ) structures, with shared vibrational and spin–orbit terms. CCSD(T) is in a triple-zeta basis, with MP2's correction to quadruple zeta. A member may never have been made. The check that follows covers only the members that are marked as within it. On 36 measured main-group bond enthalpies (nearly all to H, halogens or alkyls, and none of them to Ga or In), ωB97M-V is off by a mean of 10 kJ/mol (3.1%), and passes the marks that were set beforehand."}, {"for": ["Mn(EtCp)2", "Fe(EtCp)2", "Ru(EtCp)2", "Co(EtCp)2", "Ni(EtCp)2", "Pd(EtCp)2", "Pt(EtCp)2", "Cu(EtCp)2"], "about": "Single points, in Gaussian bases, on PBE0-D3(BJ) structures, with shared vibrational and spin–orbit terms. CCSD(T) is in a triple-zeta basis, with MP2's correction to quadruple zeta. A member may never have been made. The check that follows covers only the members that are marked as within it. On 30 measured transition metals' bond enthalpies (nearly all to F, Cl or methyl, and none of them to Zr or Hf), ωB97M-V is off by a mean of 18 kJ/mol (4.8%), and passes the marks that were set beforehand."}], "members": [{"member": "Mg(EtCp)2", "ωB97M-V": 340.8, "PBE0-D3(BJ)": 320.1, "r²SCAN-D4": 314.1, "ωB97M(2)": 326.7, "CCSD(T)": 336.7}, {"member": "Ca(EtCp)2", "ωB97M-V": 393.7, "PBE0-D3(BJ)": 373.8, "r²SCAN-D4": 372.2, "ωB97M(2)": 380.1, "CCSD(T)": 390.4}, {"member": "Sr(EtCp)2", "ωB97M-V": 378.2, "PBE0-D3(BJ)": 356.4, "r²SCAN-D4": 352.1, "ωB97M(2)": 368.1, "CCSD(T)": 377.2}, {"member": "Ba(EtCp)2", "ωB97M-V": 381.8, "PBE0-D3(BJ)": 358.4, "r²SCAN-D4": 354.6, "ωB97M(2)": 372.0, "CCSD(T)": 368.2}, {"member": "Mn(EtCp)2", "note": "Without the double hybrid the functionals' values of the reaction energy still span 54 kJ/mol, and no CCSD(T) decides between them. The methods disagree on the spin of Mn(EtCp)2: the sextet is lower in PBE0-D3(BJ). Every value is for the doublet. Its own record has more doubts.", "ωB97M-V": 305.5, "PBE0-D3(BJ)": 251.1, "r²SCAN-D4": 290.9, "ωB97M(2)": 402.5}, {"member": "Fe(EtCp)2", "note": "ωB97M-V's reaction energy is 71 kJ/mol below CCSD(T)'s 509 (both electronic), so the main value is unsure. In ωB97M-V the quartet of Fe(EtCp) is only 9 kJ/mol higher, which is too little to be sure of its spin. Its own record has more doubts.", "ωB97M-V": 422.4, "PBE0-D3(BJ)": 381.3, "r²SCAN-D4": 447.4, "ωB97M(2)": 624.3, "CCSD(T)": 493.1}, {"member": "Ru(EtCp)2", "note": "ωB97M-V's reaction energy is 34 kJ/mol below CCSD(T)'s 630 (both electronic), so the main value is unsure. Its own record has more doubts.", "ωB97M-V": 577.3, "PBE0-D3(BJ)": 571.1, "r²SCAN-D4": 566.2, "ωB97M(2)": 628.1, "CCSD(T)": 611.0}, {"member": "Co(EtCp)2", "note": "The reaction energy by ωB97M(2) lies 78 kJ/mol outside the range of ωB97M-V, PBE0-D3(BJ) and r²SCAN-D4. Either side may be wrong, as where one determinant describes a species badly. In ωB97M-V the quartet of Co(EtCp)2 is only 18 kJ/mol higher, which is too little to be sure of its spin.", "ωB97M-V": 352.4, "PBE0-D3(BJ)": 348.1, "r²SCAN-D4": 389.2, "ωB97M(2)": 467.6}, {"member": "Ni(EtCp)2", "ωB97M-V": 336.5, "PBE0-D3(BJ)": 342.6, "r²SCAN-D4": 370.1, "ωB97M(2)": 369.3}, {"member": "Pd(EtCp)2", "note": "The methods disagree on the spin of Pd(EtCp)2: the singlet is lower in ωB97M(2). Every value is for the triplet.", "ωB97M-V": 233.1, "PBE0-D3(BJ)": 244.3, "r²SCAN-D4": 259.5, "ωB97M(2)": 266.1}, {"member": "Pt(EtCp)2", "ωB97M-V": 333.7, "PBE0-D3(BJ)": 321.5, "r²SCAN-D4": 308.0, "ωB97M(2)": 368.4, "CCSD(T)": 342.1}, {"member": "Cu(EtCp)2", "note": "Without the double hybrid the functionals' values of the reaction energy still span 59 kJ/mol, and no CCSD(T) decides between them.", "ωB97M-V": 191.3, "PBE0-D3(BJ)": 214.8, "r²SCAN-D4": 250.6, "ωB97M(2)": 221.8}, {"member": "Zn(EtCp)2", "ωB97M-V": 245.1, "PBE0-D3(BJ)": 237.9, "r²SCAN-D4": 229.4, "ωB97M(2)": 251.6, "CCSD(T)": 263.2}, {"member": "Ge(EtCp)2", "ωB97M-V": 263.4, "PBE0-D3(BJ)": 260.5, "r²SCAN-D4": 246.9, "ωB97M(2)": 278.1, "CCSD(T)": 269.8}, {"member": "Sn(EtCp)2", "ωB97M-V": 261.1, "PBE0-D3(BJ)": 257.7, "r²SCAN-D4": 245.4, "ωB97M(2)": 277.7, "CCSD(T)": 273.4}], "agreement": {"margin": 4.0, "all methods": {"on_each_member's_sign": {"agree": 15, "disagree": 0}, "on_each_pair's_order": {"agree": 77, "disagree": 20, "too_close_to_tell": 8}}, "PBE0-D3(BJ) against ωB97M-V": {"on_each_member's_sign": {"agree": 15, "disagree": 0}, "on_each_pair's_order": {"agree": 97, "disagree": 4, "too_close_to_tell": 4}, "mean_difference": -11.8, "mean_absolute_difference_as_percent_of_the_mean_size": 5.1, "mean_absolute_difference_in_changes_between_members_as_percent_of_their_mean_size": 21.3}, "r²SCAN-D4 against ωB97M-V": {"on_each_member's_sign": {"agree": 15, "disagree": 0}, "on_each_pair's_order": {"agree": 89, "disagree": 11, "too_close_to_tell": 5}, "mean_difference": -1.31, "mean_absolute_difference_as_percent_of_the_mean_size": 7.6, "mean_absolute_difference_in_changes_between_members_as_percent_of_their_mean_size": 29.9}, "ωB97M(2) against ωB97M-V": {"on_each_member's_sign": {"agree": 15, "disagree": 0}, "on_each_pair's_order": {"agree": 85, "disagree": 12, "too_close_to_tell": 8}, "mean_difference": 39.1, "mean_absolute_difference_as_percent_of_the_mean_size": 13.6, "mean_absolute_difference_in_changes_between_members_as_percent_of_their_mean_size": 58.1}, "CCSD(T) against ωB97M-V": {"on_each_member's_sign": {"agree": 10, "disagree": 0}, "on_each_pair's_order": {"agree": 42, "disagree": 1, "too_close_to_tell": 2}, "mean_difference": 12.8, "mean_absolute_difference_as_percent_of_the_mean_size": 4.8, "mean_absolute_difference_in_changes_between_members_as_percent_of_their_mean_size": 23.7}}}]}